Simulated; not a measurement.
{"formula": "ScAsS", "space_group": "Pnma", "property": "refractive index and optical absorption", "method": {"name": "r²SCAN by independent particles, moved to HSE06's gap, without excitons, local fields, phonons or spin–orbit coupling", "program": "dft", "known_error": "In our tests on 54 crystals with direct gaps over 1.2 eV, it missed the refractive index measured below the gap by 3% on average, while Abbe numbers were about a quarter too high, and absorption near the edge was often only half the measured."}, "caution": "The crystal's structure or ground state is in some doubt; see the notes after the results.", "values": {"refractive_index_at_long_wavelengths": 3.7, "electronic_permittivity": 13.7, "refractive_index_at_589_nm": 4.4, "refractive_index_at_589_nm_by_polarisation": {"along a": 4.4, "along b": 5.08, "along c": 3.69}, "birefringence_at_long_wavelengths": 0.219, "birefringence_at_589_nm": 1.395, "abbe_number": null, "onset_of_direct_absorption_at_1_per_μm_eV": 1.13, "onset_above_band_gap_eV": 0.66, "onset_of_direct_absorption_at_10_per_μm_eV": 1.67, "direct_absorption_at_589_nm_per_μm": 24, "efficiency_of_an_ideal_solar_cell_0.5_μm_thick_by_direct_absorption_percent": 9.2}, "structure": {"cell": {"a": 6.618, "b": 3.506, "c": 10.214}, "sites": [["Sc", "4c", 0.2409, 0.25, 0.1898], ["As", "4c", 0.38, 0.25, 0.468], ["S", "4c", 0.4657, 0.25, 0.8218]], "relaxed_in": "r²SCAN", "starting_structure": "a calculated one from the Alexandria database"}, "ground_state": {"method": "r²SCAN", "program": "dft", "energy_above_hull_meV_per_atom": 111, "magnetic_order": "none"}, "notes_on_the_results": {"notes": ["Every transition is moved up by 0.29 eV, which makes the least direct gap 0.74 eV, as in HSE06. The band gap in HSE06 is 0.47 eV, and without phonons nothing is absorbed between the two.", "The transition across r²SCAN's least direct gap, at Γ, is weak: its Kane energy 2|p|²/m is 0.15 eV, as a mean over polarisations (0.00 along a, 0.00 along b and 0.44 along c). The first transition at that point whose mean Kane energy is 1 eV or more lies 0.91 eV higher.", "Direct absorption that is under 1 per μm, but can still matter in a thick piece, begins at the least direct gap of 0.74 eV.", "Some polarisation reaches 1 per μm at 0.83 eV, and at 1.54 eV all of them do, a spread of 0.71 eV. By axis, it is first reached at 1.23 eV along a, 1.54 eV along b and 0.83 eV along c.", "Up to 8 eV, the mean ε₂, smoothed by 0.1 eV, has peaks of 12 at 2.5 eV and 17 at 3.6 eV.", "Light of 589 nm lies above the direct gap, so the index there is the real part of a complex one, which we haven't tested and which can change fast with the wavelength. The mean index doesn't rise from 656 nm to 486, where it is 4.29 and 3.90, so it has no Abbe number.", "Sunlight (AM1.5G) offers 66.8 mA/cm² above the band gap of 0.47 eV, of which a film 500 nm thick on a mirror, with no reflection at its front, absorbs 47.9 by direct transitions. With only the radiative loss of a perfect absorber with that gap, a film's efficiency would be 9.2%.", "The onsets share the error of HSE06's gap. In our tests on 27 semiconductors to which it gave under 1 eV, HSE06 missed the measured gap by 0.2 eV on average.", "The remaining notes are on the crystal's structure and ground state.", "In r²SCAN, a gap as narrow as this crystal's is often half the real one, or less."]}, "run_times": {"this_property": ["HSE06 single point with band energies, 2 runs (12 atoms, 72 k-points): 29 s (bands at 2 k-points) and 29 s (bands at 4 k-points) on 16 vCPUs (AMD EPYC).", "r²SCAN single point with independent-particle optics (12 atoms, 144 k-points, 72-point k-mesh for the optics, 131 bands, k·p interpolation between the k-points): 64 s on 4 vCPUs (AMD EPYC).", "r²SCAN single point with independent-particle optics (12 atoms, 144 k-points, 1 k-point for the optics, 35 empty bands): 27 s on 4 vCPUs (AMD EPYC).", "Together these used 22 vCPU-minutes."]}}